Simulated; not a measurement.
{"title": "H₂O₂ breaking the last Si–Si back bond of (*Si)Si(OH)₃, on Si(111), with one H on each top Si atom (after 2 H₂O)", "sort": "cleavage of the last back bond", "process": "chemical etching, by neutral molecules or atoms in a vacuum, with no ions, light or solvent", "equation": "(*Si)Si(OH)₃ + H₂O₂(g) → *Si(OH) + Si(OH)₄(g)", "notation": "A star marks an atom that is bound to the rest of the solid, a dot a dangling bond, and (g) one molecule or atom in the gas.", "surface": "Si(111), with one H on each top Si atom. On the reacting Si atom, OH took the place of H. The surface had already been through (*Si)₃Si(OH) + H₂O(g) → (*Si)₂Si(OH)₂ + *SiH. Then came (*Si)₂Si(OH)₂ + H₂O(g) → (*Si)Si(OH)₃ + *SiH. Each earlier step gave the lowest such product that a search found, whatever its barrier.", "molecules": ["H₂O₂, hydrogen peroxide"], "series": [{"series": "A molecule breaks one of a surface atom's bonds (the proton's relay: none; the surface: Si(111), with one H on each top Si atom; the site: 1; the bond: to *Si (a back bond); the atom's end groups: (OH)₃; the atom's bonds to the solid: 1; the earlier steps: 2 × H₂O)", "what_changes": "the etchant", "here": "H₂O₂"}, {"series": "A molecule breaks one of a surface atom's bonds (the etchant: H₂O₂; the proton's relay: none; the atom's end groups: (OH)₃; the atom's bonds to the solid: 1; the earlier steps: 2 × H₂O; the kind of bond: one to the solid)", "what_changes": "the surface and its site", "here": "Si(111), with one H on each top Si atom; site 1; (*Si)Si(OH)₃; bond to *Si (a back bond)"}, {"series": "A molecule breaks one of a surface atom's bonds (the etchant: H₂O₂; the proton's relay: none; the surface: Si(111), with one H on each top Si atom; the site: 1; the atom's end groups at first: (OH); the kind of bond: one to the solid; the earlier steps' gas: H₂O)", "what_changes": "the number of earlier steps on that atom", "here": "2, (*Si)Si(OH)₃, bond to *Si (a back bond)"}], "method": {"slab": "The slab was cut from the bulk crystal, with 3 bilayers and an H-capped back. The lowest bilayer and its H are held. For this record DFT relaxed all but the 27 held atoms of the slab's 79 (Si₅₄H₂₂O₃), in a periodic cell of 11.53 by 11.53 Å at 120° (1.15 nm²) that is 25 Å high. The cell's sides and the held atoms' places were set beforehand, with our DFT code, another plane-wave PAW code.", "dft": "Plane-wave PAW DFT in VASP 6.6.1, with a cutoff of 500 eV, a 2×2 mesh of k-points shifted from Γ by 0.5 and 0.5 of a step, Gaussian smearing of 0.01 eV and a dipole correction. Each gas is one molecule in a box, at the same cutoff. The PAW datasets are VASP's H_GW, O_GW_new and Si, whose projectors are applied in real space on slabs. Structures were converged on r²SCAN+rVV10's own forces, to 0.03 eV/Å unless a doubt says otherwise, by our optimiser, in which a learned potential only chooses the next point. Each energy is then a single point from a fresh start, with its total moment held at a whole number. Where a closed shell on a slab had orbitals that polarise easily, or a narrow gap, a start with opposed moments was tried too, and a triplet if that won, if the gap was narrow or, in r²SCAN+rVV10, if one atom had filled and empty levels close together. A molecule with a small gap was tried at other total moments. Other methods began from r²SCAN+rVV10's moments, and on a slab kept an open shell's total. The lowest state is given, and that search can miss a lower one. The values in HSE06-D3(BJ), rev-vdW-DF2 and RPBE are such single points on r²SCAN+rVV10's structures, and not those methods' own minima or saddles. RPBE has no dispersion term, so can put a state that dispersion binds, as it does a large adsorbed molecule, far too high. Short launches in RPBE start each run, seed its spins, and print the charges of r²SCAN+rVV10's orbitals, which they then hold still. Their energies and forces, of which VASP can warn, aren't used. HSE06's exact exchange is on VASP's coarser grid (PRECFOCK = Fast), which by an estimate puts about 1% of such cases off by 0.02 to 0.05 eV, or over 10% of a small value.", "search": "Paths were searched with the potential PET-MAD (PET-MAD-S 1.6, learned from r²SCAN without spin), with D3(BJ) added. From 1 choice of reacting atoms it relaxed 80 poses with the bonds half made, tried to climb from 16 of them to saddles, and drove the bonds from 26 other starts, and found 0 paths. A path, or another reaction altogether, may exist. Beside those counts, a second search from 40 new starts, with another learned potential, offered DFT no further path. Paths that begin after some other reaction were refused. The lowest product was also sought by a second search, from new starts. A further try sought open lines along which to lead the etchant to the bond, but none looked promising in PET-MAD, so DFT followed none.", "zero_point_terms": "They are harmonic, from the vibrations of 19 atoms at and around the reacting bonds, with all the others held. DFT's are from central differences of 0.03 Å, which soften the turning of an X–H, so that a free H₂'s or HF's reads up to about 200i cm⁻¹. "}, "known_errors": ["Where 17 saddles from the same search were set against experiments, mostly for small molecules on silicon and metals, r²SCAN+rVV10's energy from the gas was off by 0.38 eV on average (70% of their mean size), and too low in 16. Against seven measured activation energies of eliminations from silanes, halodisilanes and germanes in the gas, r²SCAN+rVV10 with zero-point terms was off by 0.18 eV on average (8%), and missed our mark on the changes between like reactions (0.28 eV off, or about 100% of their mean size). On those molecules ωB97M-V (7%) and CCSD(T) (5%) met our marks. The highest step of one atom's removal didn't predict the measured activation energies of eight whole etches of Si and SiO₂, and missed our mark. Three of those, all by halogens or their atoms, had a stage for which no path to a stable product was found, and the other five were off by 0.8 eV on average (about 80%). These checks, and any counts of repeated searches, are from calculations in our DFT code, another code. The quickest 26 of 28 steps that were searched afresh in both codes had the same sort of outcome, though in one a search found only a part of the path. Their r²SCAN+rVV10 barriers and other energies differed by a mean 0.018 eV (under 2%), and by at most 0.05 eV but for two reaction energies (0.13 and 0.28 eV), whose searches probably found different products. The other 2 weren't compared.", "In a random 44 steps with a whole barrier, a harder search from another seed moved that by a mean 0.04 eV (3%), and lowered no highest saddle by over 0.05 eV, but in two it found only a barrier 0.3 or 0.5 eV (5 or 48%) higher. Of eight with a partial or stray path, it lowered one by 1.05 eV (75% of those barriers' mean). Of 11 with no barrier, it gave a saddle in one. ", "Energies are electronic ones, extrapolated to no smearing, with no zero-point, thermal or entropy terms and no spin–orbit coupling. They hold for this slab and coverage, and the slab's size wasn't varied for this case.", "A surface that earlier steps prepared may not be in its lowest form. ", "The earlier steps leave the group in a pit, where its neighbours' new atoms can press on it, and its leaving relieves that strain. "], "doubts": ["In this step both of the molecule's halves form new bonds. A step in which one atom is taken and the rest escapes as a radical wasn't searched, and may be easier."], "reacting_bonds": {"mechanism_searched": "The reacting Si atom gains OH, and the Si atom from which it parts gains OH.", "where_the_product's_search_began": "directly", "bonds_to_form": ["Si46–O80", "Si43–O81"], "bonds_to_break": ["O80–O81", "Si46–Si43"]}, "outcome": "No path for this step was found, so the barrier is unknown. The search ended thus: “The search with the potential found no path.” The product is the lowest that a separate search with the potential found, relaxed by DFT.", "values": [{"quantity": "barrier", "definition": "No path was found.", "eV": null}, {"quantity": "reaction energy", "definition": "The energy of the products apart less that of the reactants apart. It's negative where the step releases energy.", "eV": {"r²SCAN+rVV10": -5.25, "HSE06-D3(BJ)": -5.0, "rev-vdW-DF2": -4.86, "RPBE": -5.26}, "agreement": "The slab's 3 methods with dispersion agree on the sign, and span 0.39 eV, or 7% of r²SCAN+rVV10's value. RPBE, without dispersion, has the same sign as r²SCAN+rVV10.", "zero_point_term_to_add_eV": {"r²SCAN+rVV10": 0.03}}], "states": {"about": "All of these are r²SCAN+rVV10's, unless a key names another method. An atom's number is its place in the cell, and a bonded neighbour is any atom within about 1.3 times the sum of the covalent radii, which at a saddle can be a mere contact. Stiff vibrations are the harmonic ones above 1300 cm⁻¹, of the atoms around the reacting bonds alone. A slab's gap and edges are those of the whole thin slab at its k-points, surface states and underside included, so they aren't the material's own. Those points omit Γ, so they can overstate even the slab's gap, and serve only to compare states. Where a molecule has no bound empty level, its LUMO is a state of its box. The dipole is the whole cell's, and is positive where its positive end is on top. Bader's charges are left out where their basins were doubtful, and on a slab with covalent bonds between like atoms, where their signs can mislead. Hirshfeld's are on another scale, and are usually several times smaller. ", "in_order": [{"state": "the surface before the step", "is": "a minimum", "lengths_Å": {"Si46–Si43": 2.39}, "stiff_vibrations_per_cm": [2089, 2135, 2147, 3750, 3802, 3815], "bonded_neighbours_Å": {"Si43": "Si52 2.34, Si47 2.35, Si46 2.39, Si28 2.46", "Si46": "O77 1.64, O74 1.64, O72 1.64, Si43 2.39"}, "hirshfeld_charges_e": {"Si43": 0.02, "Si46": 0.42}, "gap_eV": {"r²SCAN+rVV10": 1.5, "HSE06-D3(BJ)": 1.93}, "band_edges_from_the_vacuum_eV": {"r²SCAN+rVV10": {"highest_filled": -4.87, "lowest_empty": -3.36}, "HSE06-D3(BJ)": {"highest_filled": -5.13, "lowest_empty": -3.2}}, "dipole_e_Å": 0.15}, {"state": "the arriving gas", "is": "a molecule of H₂O₂", "lengths_Å": {"O80–O81": 1.45}, "stiff_vibrations_per_cm": [1326, 1430, 3721, 3733], "bonded_neighbours_Å": {"O80": "H82 0.97, O81 1.45", "O81": "H83 0.97, O80 1.45"}, "hirshfeld_charges_e": {"O80": -0.16, "O81": -0.16}, "homo_lumo_gap_eV": {"r²SCAN+rVV10": 5.91, "HSE06-D3(BJ)": 7.35}}, {"state": "the surface after the step", "is": "a minimum", "lengths_Å": {"Si43–O81": 1.67}, "stiff_vibrations_per_cm": [2141, 2150, 2154, 3759], "bonded_neighbours_Å": {"Si43": "O81 1.67, Si47 2.32, Si52 2.32, Si28 2.46", "O81": "H83 0.96, Si43 1.67"}, "hirshfeld_charges_e": {"Si43": 0.17, "O81": -0.27}, "gap_eV": {"r²SCAN+rVV10": 1.49, "HSE06-D3(BJ)": 1.92}, "band_edges_from_the_vacuum_eV": {"r²SCAN+rVV10": {"highest_filled": -5.1, "lowest_empty": -3.6}, "HSE06-D3(BJ)": {"highest_filled": -5.34, "lowest_empty": -3.42}}, "dipole_e_Å": 0.0}, {"state": "the leaving gas", "is": "a molecule of SiH₄O₄", "lengths_Å": {"Si46–O80": 1.63}, "stiff_vibrations_per_cm": [3854, 3855, 3860, 3863], "bonded_neighbours_Å": {"Si46": "O72 1.63, O74 1.63, O80 1.63, O77 1.63", "O80": "H82 0.96, Si46 1.63"}, "hirshfeld_charges_e": {"Si46": 0.55, "O80": -0.31}, "homo_lumo_gap_eV": {"r²SCAN+rVV10": 7.21, "HSE06-D3(BJ)": 7.94}}]}, "structures": {"about": "Positions in Å of the reacting groups and the atoms that hold them, with the vacuum along +z. The minima and saddles are r²SCAN+rVV10's. The slab is periodic in its plane, so two bonded atoms may be printed a cell apart.", "the surface before the step": "Si28 1.99 5.51 11.59; Si43 1.85 5.60 14.04; Si46 2.91 5.11 16.12; Si47 1.83 7.90 14.55; Si52 -0.15 4.47 14.51; O72 1.75 5.43 17.24; H73 0.87 5.06 17.08; O74 4.13 6.12 16.58; H76 3.84 6.92 17.03; O77 3.48 3.58 16.28; H79 3.83 3.36 17.15", "the surface after the step": "Si28 1.98 5.52 11.58; Si43 1.76 5.65 14.03; Si47 1.82 7.91 14.56; Si52 -0.15 4.44 14.55; O81 2.81 5.20 15.25; H83 2.88 4.26 15.45"}, "run_times": ["relaxations with the learned potential PET-MAD and D3(BJ), 2 runs (73 to 79 atoms): 47 to 337 s each on 8 vCPUs (AMD EPYC).", "search for the lowest product with the learned potential PET-MAD and D3(BJ), 3 runs (76 to 83 atoms): 172 to 359 s each on 16 vCPUs (AMD EPYC).", "search for the step's paths with the learned potential PET-MAD and D3(BJ), 2 runs (83 atoms): 3,551 to 4,988 s each on 16 vCPUs (AMD EPYC).", "starts for a second search with the learned potential PET-MAD and D3(BJ), 2 runs (83 atoms): 261 to 293 s each on 8 vCPUs (AMD EPYC).", "searches for saddles and their ends with a learned potential, and not DFT, 2 runs (83 atoms): 24 to 99 s each on one shared H100.", "first guesses at the step's saddles with the learned potential PET-MAD and D3(BJ) (83 atoms): 273 s on 16 vCPUs (AMD EPYC).", "relaxations with a learned potential, and not DFT (74 atoms): 20 s on one shared H100.", "checks of the proposed structures with the learned potential PET-MAD and D3(BJ) (83 atoms): 57 s on 8 vCPUs (AMD EPYC).", "single points of a molecule or a capped cluster in HSE06-D3(BJ), ωB97M-V, r²SCAN+rVV10, in a triple-zeta basis, in PySCF, 4 runs (26 to 30 atoms): 179 to 377 s each on 16 vCPUs (AMD EPYC).", "single points of a molecule or a capped cluster in HSE06-D3(BJ), ωB97M-V, r²SCAN+rVV10, in a triple-zeta basis, in PySCF (4 atoms): 19 s on 8 vCPUs (Intel Xeon).", "search for open lines to the bond with the learned potential PET-MAD and D3(BJ) (83 atoms): 953 s on 16 vCPUs (AMD EPYC)."]}